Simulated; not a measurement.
{"property": "how strain changes a hop's barrier", "host": "zinc-blende InP", "formula": "InP", "defect": "Sc on a site of In paired with a vacancy of In", "symbol": "Sc_In–v_In", "method": "Plane-wave PAW DFT, in a supercell of 256 sites with one k-point away from Γ, Gaussian smearing of 0.01 eV and no symmetry, at 0 K and without vibrations, dispersion or spin–orbit coupling. The starts are the lowest form and the highest saddle of the lowest path for long-range travel that a search with elastic bands had found in r²SCAN, without strain and with an older build. That path keeps the vacancy within 5.8 Å of the guest. r²SCAN relaxed the atoms to 0.005 eV/Å without strain, and to 0.01 at each strain of the series. The saddle, to twice those forces, came from a minimum-mode search that tested its curvature and order once but not its ends, and was mostly followed by relaxations across that mode and our own Newton steps along it. HSE06 and PBEsol each moved the atoms again, without strain. Each method has its own lattice and elastic constants, and its cutoff's middle is 450 eV in r²SCAN, 390 eV in HSE06 and 390 eV in PBEsol. Each relaxed cell was searched for lower electronic states. A strained one starts from the unstrained structure and magnetic order, so another form may come lower under strain. Dipoles come from the stress less the perfect supercell's, averaged over the defect's own symmetry. Charged formation energies have Kumagai and Oba's correction, with r²SCAN's static permittivity and its slope in the strain. Their dipoles take the band edge's own slope, in place of the program's estimated offset. A barrier is a plain difference of energies.", "known_error": "This kind missed its check against measurements. The main methods missed five measured migration volumes, all small, by 93% of their mean size on average. Only one was in a host with a gap, germanium, where r²SCAN has the right sign but over twice the size. No saddle's anisotropy was checked. A migration volume can depend on the supercell's size, mostly in oxides and Ge. In r²SCAN a larger supercell changed 13 of 77 migration volumes by over 10% and 0.5 Å³, with a median of 19% among those. Ten of them were among the 32 in oxides, and two among the five in Ge.", "definitions": "Strain and stress are positive in tension. The conventional cell's a lies along x and its b in the plane of x and y, and tensors are listed as xx, yy, zz, yz, xz and xy. The elastic dipole is minus the formation energy's slope in the strain, with the atoms' chemical potentials fixed. The relaxation volume is that energy's slope in the pressure, where 1 Å³ is 6.24 meV/GPa. It's the crystal's change of volume at a fixed number of sites. An atom's listed neighbours are only its nearest, and may leave out bonds that are over about a tenth longer. So these volumes and the series leave out the new site that a vacancy's atom may take elsewhere, which its formation volume and enthalpy would include. A charged defect's values depend on where its electrons go, and have the Fermi level tied to the valence band's top unless they name the conduction band. Where a strain splits either edge, dipoles and slopes take its mean. The barrier is the saddle's energy over the lowest form's, which needn't lie beside it, and leaves out the defect's formation. The migration dipole is the saddle's less the mean over the lowest form's orientations, and a positive migration volume means that pressure raises the barrier. Under biaxial strain the crystal is a film on the named plane with a free face, and under uniaxial stress a bar along the named direction with free sides, both by linear elasticity. Slopes are for the printed orientation under each equivalent plane or direction. The series takes at each sign the one that lowers the energy most, as if the defect could turn, and does so for the form and the saddle separately, so it gives the easiest copy of this hop, which needn't be enough for long-range travel. The barrier's slopes hold only while a strain splits the lowest form's orientations by less than kT.", "notes": ["Another saddle on the path lay within 0.15 eV of this one, and could become the highest under strain.", "This charge needn't be the stable one at a given Fermi level."], "host_crystal": {"space_group": "F-43m", "a_b_c_Å": {"r²SCAN": [5.907, 5.907, 5.907], "HSE06": [5.902, 5.902, 5.902], "PBEsol": [5.878, 5.878, 5.878]}, "volume_per_atom_Å3": {"r²SCAN": 25.76, "HSE06": 25.7, "PBEsol": 25.39}, "bulk_modulus_GPa": {"r²SCAN": 68, "HSE06": 69, "PBEsol": 67}, "elastic_constants_in_r²SCAN_GPa": {"C11": 98, "C12": 53, "C44": 46}, "band_gap_eV": {"r²SCAN": 1.03, "HSE06": 1.36, "PBEsol": 0.57}, "gap_under_pressure_meV_per_GPa": {"r²SCAN": 85.5, "HSE06": 88.5, "PBEsol": 80.2}}, "lowest_form": {"charge": -3, "net_spin_μB": 0, "structure_in_r²SCAN": {"point_group_within_0.04_Å": "m", "in_words": "One Sc has 4 P at 2.49 to 2.60 Å, and lies on a site of In, which in the perfect crystal has 4 neighbours at a mean 2.56 Å. A site of In, which in the perfect crystal has 4 neighbours at a mean 2.56 Å, is empty, with 4 P at 2.24 to 2.38 Å from its middle. The host's other largest moves are P by 0.32 Å, P by 0.30 Å and P by 0.30 Å.", "nearest_atoms_Å": ["Sc -1.44 -1.44 -0.02", "P 2.73 2.73 -1.27", "P 0.14 2.74 1.33", "P 2.74 0.14 1.33", "P 0.06 0.06 -1.33", "P -2.96 -0.01 1.50", "P -0.01 -2.96 1.50", "P -2.97 -2.97 -1.45"]}, "Bader_charges_and_volumes_in_r²SCAN": "Sc +1.72 e and 12.7 Å³; the perfect host's In +0.98 e and 21.6 Å³; the perfect host's P -0.98 e and 30.0 Å³", "elastic_dipole_eV": {"r²SCAN": [-7.9, -7.9, -7.5, 0.3, 0.3, -0.5], "HSE06": [-7.5, -7.5, -7.1, 0.3, 0.3, -0.5], "PBEsol": [-11.1, -11.1, -10.8, 0.5, 0.5, -0.3]}, "relaxation_volume_Å3": {"r²SCAN": -18.3, "HSE06": -17.0, "PBEsol": -26.4}, "relaxation_volume_with_the_Fermi_level_at_the_conduction_band_Å3": {"r²SCAN": -59.3, "HSE06": -59.5, "PBEsol": -64.9}}, "saddle": {"charge": -3, "net_spin_μB": 0, "structure_in_r²SCAN": {"point_group_within_0.04_Å": "1", "in_words": "One Sc has 4 P at 2.50 to 2.60 Å and 1 In at 3.32 Å, and lies 0.19 Å from a site of In, which in the perfect crystal has 4 neighbours at a mean 2.56 Å. One In lies between the sites, with 1 P at 2.44 Å, 2 P at 2.70 to 2.71 Å and 1 Sc at 3.32 Å. A site of In, which in the perfect crystal has 4 neighbours at a mean 2.56 Å, is empty, with 2 P at 2.27 to 2.30 Å and 2 P at 2.52 to 2.61 Å from its middle. A site of In, which in the perfect crystal has 4 neighbours at a mean 2.56 Å, is empty, with 3 P at 2.23 to 2.43 Å and 1 P at 3.33 Å from its middle. The host's other largest moves are P by 0.78 Å and P by 0.33 Å.", "nearest_atoms_Å": ["Sc -1.02 -2.19 -1.25", "In 0.13 0.33 0.58", "P 3.20 2.24 -2.41", "P -2.35 2.21 3.13", "P -0.05 2.76 0.81", "P 3.14 -0.47 0.31", "P 0.42 -0.50 -2.41", "P 0.52 -0.60 3.09", "P -2.38 -0.64 0.20", "P -2.57 -3.60 -2.70", "P 0.51 -3.51 0.38"]}, "Bader_charges_and_volumes_in_r²SCAN": "Sc +1.69 e and 12.4 Å³; In +0.97 e and 21.5 Å³", "elastic_dipole_eV": {"r²SCAN": [-9.5, -4.2, -9.8, -0.6, 2.4, -0.6], "HSE06": [-9.5, -3.8, -9.9, -0.5, 2.5, -0.6], "PBEsol": [-11.4, -7.2, -12.0, -0.5, 2.5, -0.5]}, "relaxation_volume_Å3": {"r²SCAN": -18.5, "HSE06": -17.9, "PBEsol": -24.5}, "relaxation_volume_with_the_Fermi_level_at_the_conduction_band_Å3": {"r²SCAN": -59.5, "HSE06": -60.5, "PBEsol": -63.1}}, "hop": {"largest_moves_between_its_ends": "In by (2.8, 0.0, -2.8) Å", "barrier_eV": {"r²SCAN": 1.6, "HSE06": 1.65, "PBEsol": 1.44}, "migration_dipole_eV": {"r²SCAN": [-1.7, 3.6, -2.0, -0.6, 2.4, -0.6], "HSE06": [-2.2, 3.5, -2.5, -0.5, 2.5, -0.6], "PBEsol": [-0.4, 3.8, -1.0, -0.5, 2.5, -0.5]}, "migration_volume_Å3": {"r²SCAN": -0.2, "HSE06": -1.0, "PBEsol": 1.9}, "slopes_of_the_barrier": {"meV_per_%_of_biaxial_strain": {"(0 0 1)": {"r²SCAN": -40, "HSE06": -40, "PBEsol": -45}, "(0 1 0)": {"r²SCAN": 76, "HSE06": 85, "PBEsol": 57}, "(1 0 0)": {"r²SCAN": -34, "HSE06": -33, "PBEsol": -33}}, "meV_per_%_of_strain_under_uniaxial_stress": {"[1 1 0]": {"r²SCAN": -14, "HSE06": -14, "PBEsol": -17}, "[1 -1 0]": {"r²SCAN": -26, "HSE06": -26, "PBEsol": -27}, "[1 0 -1]": {"r²SCAN": 63, "HSE06": 67, "PBEsol": 54}, "[0 1 1]": {"r²SCAN": -11, "HSE06": -11, "PBEsol": -11}, "[0 1 -1]": {"r²SCAN": -23, "HSE06": -22, "PBEsol": -22}, "[1 0 1]": {"r²SCAN": 13, "HSE06": 17, "PBEsol": 3}}}, "classical_rates_with_an_assumed_prefactor_of_1e13_per_s": {"at_400_°C": {"log10_of_hops_per_s": {"r²SCAN": 1.0, "HSE06": 0.6, "PBEsol": 2.2}, "factor_at_1_GPa_of_pressure": {"r²SCAN": 1.0, "HSE06": 1.1, "PBEsol": 0.82}, "range_of_the_methods_in_decades": 1.6}}}, "agreement_of_the_methods": "Each of the defect's volumes and slopes has 3 methods. Of the 14 that aren't close to zero, they differ on the sign of 1 (the migration volume), and their range is a median 15% of the largest size.", "series_in_r²SCAN": {"hydrostatic_pressure": {"volume_change_%": [-1.5, 0.0, 1.5], "pressure_GPa": [1.06, 0.0, -0.99], "lowest_form": {"mean_distance_from_Sc_to_its_4_nearest_P_Å": [2.553, 2.563, 2.573], "mean_distance_from_an_empty_site_of_In_to_its_neighbours_Å": [2.23, 2.281, 2.332]}, "saddle": {"mean_distance_from_Sc_to_its_4_nearest_P_Å": [2.534, 2.542, 2.55], "mean_distance_from_an_empty_site_of_In_to_its_neighbours_less_any_that_has_left_its_site_Å": [2.479, 2.506, 2.534]}, "barrier_eV": [1.603, 1.602, 1.605]}, "biaxial_strain_on_(0 0 1)_unless_another_is_named": {"strain_%": [-2.0, -1.0, 0.0, 1.0, 2.0], "stress_GPa": [-1.98, -0.96, 0.0, 0.9, 1.75], "volume_change_per_unit_strain": 0.91, "lowest_form": {"plane": ["(0 0 1)", "(0 0 1)", null, "(0 1 0)", "(0 1 0)"], "mean_distance_from_Sc_to_its_4_nearest_P_Å": [2.553, 2.558, 2.563, 2.57, 2.576], "mean_distance_from_an_empty_site_of_In_to_its_neighbours_Å": [2.229, 2.254, 2.281, 2.313, 2.348]}, "saddle": {"plane": ["(0 1 0)", "(0 1 0)", null, "(0 0 1)", "(0 0 1)"], "mean_distance_from_Sc_to_its_4_nearest_P_Å": [2.534, 2.538, 2.542, 2.547, 2.552], "mean_distance_from_an_empty_site_of_In_to_its_neighbours_less_any_that_has_left_its_site_Å": [2.474, 2.49, 2.506, 2.522, 2.538]}, "barrier_eV": [1.466, 1.533, 1.602, 1.552, 1.483]}, "uniaxial_stress_along_[1 1 0]_unless_another_is_named": {"strain_%": [-1.0, 0.0, 1.0], "stress_GPa": [-0.94, 0.0, 0.91], "volume_change_per_unit_strain": 0.45, "lowest_form": {"direction": ["[1 1 0]", null, "[0 1 1]"], "mean_distance_from_Sc_to_its_4_nearest_P_Å": [2.561, 2.563, 2.567], "mean_distance_from_an_empty_site_of_In_to_its_neighbours_Å": [2.269, 2.281, 2.295]}, "saddle": {"direction": ["[1 0 -1]", null, "[1 -1 0]"], "mean_distance_from_Sc_to_its_4_nearest_P_Å": [2.542, 2.542, 2.544], "mean_distance_from_an_empty_site_of_In_to_its_neighbours_less_any_that_has_left_its_site_Å": [2.496, 2.506, 2.516]}, "barrier_eV": [1.547, 1.602, 1.576]}}, "run_times": ["r²SCAN relaxation and search for lower states of the perfect supercell, in the DFT code (256 atoms): 167 s on 32 vCPUs (AMD EPYC).", "r²SCAN relaxation and search for lower states, in the DFT code (255 atoms): 437 s on 32 vCPUs (AMD EPYC 9755).", "r²SCAN relaxations and searches for lower states under strain of the perfect supercell, in the DFT code, 7 runs (256 atoms): 262 to 529 s each on 32 vCPUs (AMD EPYC).", "r²SCAN relaxations and searches for lower states under strain, in the DFT code (255 atoms): 3,848 s on 32 vCPUs (AMD EPYC 9755).", "r²SCAN saddle search and search for lower states, in the DFT code (255 atoms): 1,421 s on 32 vCPUs (AMD EPYC 9755).", "r²SCAN saddle searches and searches for lower states under strain, in the DFT code (255 atoms): 6,253 s on 32 vCPUs (AMD EPYC 9755).", "HSE06 relaxation and search for lower states of the perfect supercell, in the DFT code (256 atoms): 72 s on one H200.", "HSE06 relaxation and search for lower states, in the DFT code (255 atoms): 76 s on one H100.", "HSE06 saddle search and search for lower states, in the DFT code (255 atoms): 84 s on one H100.", "PBEsol relaxation and search for lower states of the perfect supercell, in the DFT code (256 atoms): 129 s on 32 vCPUs (AMD EPYC).", "PBEsol relaxation and search for lower states, in the DFT code (255 atoms): 280 s on 32 vCPUs (AMD EPYC 9755).", "PBEsol saddle search and search for lower states, in the DFT code (255 atoms): 380 s on 32 vCPUs (AMD EPYC 9755)."]}